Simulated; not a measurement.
{"material": "amorphous La₀.₉Zr₀.₁O₁.₅₅ on In₂AsP", "family": "amorphous insulators on silicon, germanium and other cubic channels", "design": {"channel": "In2AsP", "host": "La", "guest": "Zr", "share": 0.1, "nitrogen": 0}, "what": "one cell of amorphous La₀.₉Zr₀.₁O₁.₅₅", "formula": "La32Zr4O56", "method": "Quenched from the melt with the learned potential PET-MAD, which also gave the vibrations, and relaxed with its cell in r²SCAN (our DFT code). The gap with vibrations is from one snapshot, so its difference from the gap at rest is noisy. A gap is at Γ. It passes over one filled level for every 20 anions, and up to as many empty ones that are spread over fewer than ten atoms. The optical permittivity is from r²SCAN in VASP.", "check_against_measurements": {"summary": "This method failed its check, against internal photoemission from one group on 12 channels and photoemission from seven groups on silicon. Between channels, a change in the insulator's conduction edge over the channel's valence edge was 0.68 eV off (root mean square), where 0.5 was allowed and predicting no change gives 0.70. A change of insulator was 0.69 eV off for electrons, against 0.64, and 0.87 for holes, against 0.92. Without silica, both were about twice as far off as predicting no change. Against internal photoemission, the conduction edges of insulators other than silica lay 0.5 eV too low on silicon, on average, and 0.5 eV too high on germanium. Barriers for holes were 0.7 eV too high on average, and Al₂O₃'s and HfO₂'s on silicon 0.9 to 2.3 eV too high. Nine of the alloy channels weren't compared, SiGe among them. The channel's gap, which the barrier for electrons subtracts, is unchecked, as are the density, the permittivity and the bonds.", "properties": {}}, "caveats": ["By our own rule, a cell is partly crystallised if its cations' strongest Bragg peak is over half a perfect crystal's. Glassy ones have 0.15 to 0.4 of it, and some lie between.", "The hybrid's gaps of these glasses can miss those of real films by about 2 eV either way. Silica's is 9.9 eV against a measured 8.9 (Afanas'ev and Stesmans, 2000)."], "quench_ps": 13.8, "partly_crystallised": false, "density_g_cm3": 5.834, "optical_permittivity_zz": 4.12, "gap_ev": {"r2scan": 3.735, "hse06": 4.736, "dielectric_dependent_pbe0": 5.413, "dielectric_dependent_pbe0_with_vibrations": 4.994}, "cations": {"La": {"anions_around": 6.188, "median_bond_angstrom": 2.446}, "Zr": {"anions_around": 6.0, "median_bond_angstrom": 2.118}}, "largest_force_left_ev_angstrom": 0.027, "structure_from_learned_potential": {"lattice_angstrom": [[11.727, 0.0, 0.0], [0.0, 11.727, 0.0], [0.0, 0.0, 11.727]], "sites_fractional": [["O", 0.7082, 0.6317, 0.0364], ["La", 0.1451, 0.6804, 0.5395], ["O", 0.4568, 0.8999, 0.998], ["O", 0.9559, 0.5869, 0.5388], ["O", 0.6256, 0.2194, 0.439], ["O", 0.5887, 0.1424, 0.2048], ["O", 0.5167, 0.3668, 0.0427], ["La", 0.782, 0.65, 0.4204], ["La", 0.7615, 0.7888, 0.1656], ["La", 0.2874, 0.7281, 0.8573], ["O", 0.4641, 0.1266, 0.0081], ["O", 0.196, 0.4217, 0.5756], ["Zr", 0.6564, 0.1762, 0.6087], ["La", 0.864, 0.6873, 0.7102], ["O", 0.2982, 0.5428, 0.7857], ["O", 0.4922, 0.3992, 0.7836], ["O", 0.3452, 0.6322, 0.509], ["La", 0.5608, 0.5354, 0.1491], ["O", 0.949, 0.8687, 0.0997], ["La", 0.0515, 0.7821, 0.2554], ["Zr", 0.6191, 0.4041, 0.4486], ["O", 0.592, 0.9119, 0.2229], ["O", 0.6969, 0.8933, 0.008], ["O", 0.288, 0.3959, 0.1355], ["O", 0.8894, 0.623, 0.2256], ["La", 0.2156, 0.0046, 0.414], ["O", 0.7819, 0.4223, 0.3728], ["O", 0.1866, 0.7724, 0.0403], ["La", 0.8825, 0.9652, 0.4616], ["O", 0.4699, 0.8966, 0.4857], ["La", 0.3637, 0.2842, 0.6497], ["La", 0.0448, 0.8614, 0.9223], ["La", 0.8779, 0.5094, 0.0291], ["O", 0.1438, 0.6038, 0.3475], ["O", 0.8714, 0.8264, 0.3342], ["O", 0.603, 0.9467, 0.7975], ["La", 0.5536, 0.0358, 0.371], ["O", 0.6976, 0.0222, 0.5433], ["La", 0.8365, 0.3683, 0.7444], ["O", 0.0963, 0.8431, 0.4508], ["O", 0.3014, 0.7991, 0.2519], ["La", 0.0804, 0.262, 0.5167], ["O", 0.0736, 0.517, 0.1236], ["O", 0.6936, 0.3518, 0.6053], ["La", 0.7485, 0.2552, 0.2426], ["O", 0.6346, 0.6744, 0.281], ["La", 0.9749, 0.0694, 0.147], ["O", 0.8336, 0.0912, 0.2949], ["O", 0.5103, 0.1511, 0.6861], ["O", 0.4086, 0.6127, 0.0032], ["O", 0.1294, 0.3436, 0.3161], ["La", 0.5864, 0.7533, 0.9127], ["La", 0.9815, 0.4816, 0.3221], ["O", 0.9766, 0.0525, 0.9386], ["O", 0.2237, 0.9715, 0.8908], ["O", 0.1113, 0.7028, 0.7524], ["O", 0.6619, 0.6744, 0.743], ["La", 0.2919, 0.943, 0.12], ["Zr", 0.5869, 0.0125, 0.0785], ["O", 0.5612, 0.3778, 0.2817], ["O", 0.9269, 0.5304, 0.8326], ["La", 0.2539, 0.6176, 0.1478], ["O", 0.4544, 0.4026, 0.5182], ["La", 0.4557, 0.7354, 0.3656], ["O", 0.8811, 0.844, 0.8151], ["La", 0.7879, 0.0124, 0.8635], ["Zr", 0.1204, 0.3465, 0.1248], ["O", 0.1401, 0.3737, 0.9387], ["La", 0.4234, 0.2449, 0.1801], ["O", 0.4038, 0.5714, 0.2677], ["La", 0.4106, 0.0262, 0.8378], ["La", 0.4867, 0.5667, 0.6639], ["O", 0.3114, 0.2178, 0.829], ["O", 0.0382, 0.0861, 0.4581], ["La", 0.1244, 0.1758, 0.8783], ["O", 0.0223, 0.2958, 0.7155], ["O", 0.1216, 0.9727, 0.2348], ["O", 0.6126, 0.5748, 0.5015], ["O", 0.249, 0.1692, 0.5346], ["O", 0.3641, 0.0697, 0.2773], ["La", 0.6038, 0.8521, 0.6301], ["O", 0.7694, 0.3736, 0.9282], ["O", 0.1397, 0.1777, 0.0812], ["O", 0.7104, 0.1232, 0.012], ["La", 0.6074, 0.266, 0.9049], ["La", 0.3533, 0.4171, 0.9301], ["La", 0.299, 0.4632, 0.4005], ["O", 0.7861, 0.796, 0.5585], ["O", 0.7575, 0.1824, 0.7507], ["O", 0.934, 0.3315, 0.1571], ["O", 0.4424, 0.7632, 0.7532], ["La", 0.1113, 0.4834, 0.7586]]}, "structure_after_r2scan": {"lattice_angstrom": [[11.654, -0.211, -0.0], [-0.211, 12.042, 0.103], [-0.0, 0.103, 11.578]], "sites_fractional": [["O", 0.7044, 0.6291, 0.0498], ["La", 0.1627, 0.672, 0.5349], ["O", 0.4606, 0.9008, 0.0057], ["O", 0.9642, 0.584, 0.5293], ["O", 0.5374, 0.2067, 0.5106], ["O", 0.5822, 0.1481, 0.211], ["O", 0.5197, 0.3655, 0.0571], ["La", 0.7863, 0.6413, 0.4284], ["La", 0.7627, 0.7868, 0.1683], ["La", 0.2825, 0.7248, 0.8426], ["O", 0.4648, 0.1178, 0.0099], ["O", 0.1998, 0.4124, 0.568], ["Zr", 0.6496, 0.1447, 0.6379], ["La", 0.8707, 0.696, 0.7089], ["O", 0.3, 0.5469, 0.7705], ["O", 0.5119, 0.4115, 0.7885], ["O", 0.3698, 0.639, 0.5063], ["La", 0.5794, 0.511, 0.1886], ["O", 0.9504, 0.8639, 0.0924], ["La", 0.0552, 0.7777, 0.2563], ["Zr", 0.6151, 0.3689, 0.4602], ["O", 0.5871, 0.9142, 0.2355], ["O", 0.6903, 0.8951, 0.0093], ["O", 0.2882, 0.4074, 0.1281], ["O", 0.8917, 0.6237, 0.2383], ["La", 0.2151, 0.0002, 0.4222], ["O", 0.7194, 0.4067, 0.3173], ["O", 0.1877, 0.77, 0.0208], ["La", 0.8696, 0.9706, 0.4488], ["O", 0.4522, 0.9036, 0.4852], ["La", 0.3773, 0.2748, 0.643], ["La", 0.0493, 0.8709, 0.9161], ["La", 0.8789, 0.5115, 0.0218], ["O", 0.1543, 0.6011, 0.3425], ["O", 0.8774, 0.8304, 0.3288], ["O", 0.6265, 0.9888, 0.7519], ["La", 0.5356, 0.0507, 0.3798], ["O", 0.6882, 0.023, 0.5251], ["La", 0.8264, 0.3664, 0.7336], ["O", 0.1162, 0.8299, 0.4501], ["O", 0.2971, 0.7967, 0.2376], ["La", 0.0851, 0.2553, 0.513], ["O", 0.0749, 0.5238, 0.1227], ["O", 0.7365, 0.2877, 0.5653], ["La", 0.7601, 0.2464, 0.1884], ["O", 0.6375, 0.6762, 0.302], ["La", 0.9866, 0.0624, 0.1486], ["O", 0.839, 0.0979, 0.2777], ["O", 0.5133, 0.1703, 0.7427], ["O", 0.4044, 0.6251, 0.98], ["O", 0.1338, 0.3474, 0.3137], ["La", 0.5759, 0.7411, 0.9292], ["La", 0.9925, 0.4836, 0.3215], ["O", 0.982, 0.0565, 0.9396], ["O", 0.225, 0.9883, 0.8949], ["O", 0.1031, 0.7026, 0.7415], ["O", 0.6514, 0.6914, 0.7509], ["La", 0.2906, 0.9453, 0.113], ["Zr", 0.5854, 0.0113, 0.0896], ["O", 0.4862, 0.3621, 0.3159], ["O", 0.9178, 0.5301, 0.8184], ["La", 0.2586, 0.6218, 0.1383], ["O", 0.4616, 0.4195, 0.5334], ["La", 0.4546, 0.7545, 0.3495], ["O", 0.8879, 0.8562, 0.8021], ["La", 0.7928, 0.0136, 0.8733], ["Zr", 0.1199, 0.3552, 0.118], ["O", 0.1303, 0.3829, 0.9352], ["La", 0.4042, 0.2407, 0.1756], ["O", 0.4144, 0.5842, 0.2573], ["La", 0.4173, 0.0133, 0.8364], ["La", 0.5016, 0.5607, 0.6602], ["O", 0.3047, 0.2537, 0.8298], ["O", 0.0355, 0.0767, 0.4604], ["La", 0.1274, 0.1868, 0.8763], ["O", 0.0114, 0.301, 0.7082], ["O", 0.1239, 0.9659, 0.2362], ["O", 0.6708, 0.5125, 0.5439], ["O", 0.2454, 0.1604, 0.5465], ["O", 0.3535, 0.0648, 0.2747], ["La", 0.5974, 0.8511, 0.6264], ["O", 0.7735, 0.3703, 0.945], ["O", 0.1446, 0.1899, 0.0836], ["O", 0.7144, 0.1207, 0.0256], ["La", 0.6018, 0.2652, 0.9115], ["La", 0.361, 0.4285, 0.9248], ["La", 0.318, 0.4621, 0.3926], ["O", 0.7797, 0.7914, 0.5527], ["O", 0.7545, 0.1878, 0.774], ["O", 0.9393, 0.3426, 0.1533], ["O", 0.4404, 0.8172, 0.7697], ["La", 0.1095, 0.4765, 0.7467]]}, "run_times": ["r²SCAN and HSE06 on the channel's crystal in our DFT code (8 atoms): 118 s on 16 vCPUs (AMD EPYC).", "melt, quench and vibrations of the glass with PET-MAD, 6 runs (92 atoms): 1,346 to 2,226 s each on 4 vCPUs (AMD EPYC).", "r²SCAN relaxation of the glass in our DFT code, 6 runs (92 atoms): 296 to 988 s each on 16 vCPUs (AMD EPYC, Intel Xeon).", "levels of the glass in our DFT code, once with HSE06 and twice with dielectric-dependent PBE0, 6 runs (92 atoms): 270 to 587 s each on 16 vCPUs (AMD EPYC, Intel Xeon).", "melt and quench of the insulator on the channel with PET-MAD, 10 runs (230 atoms): 666 to 1,127 s each on 16 vCPUs (AMD EPYC, Intel Xeon).", "r²SCAN relaxation of the stack in our DFT code, 10 runs (230 atoms): 322 to 1,044 s each on 16 vCPUs (AMD EPYC, Intel Xeon)."]}